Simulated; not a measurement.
{"formula": "CaP4O11", "space_group": "Cmce", "property": "point defect", "of": {"defect": "O vacancy", "site": ["O", "16g", 0.1266, 0.1502, 0.601]}, "method": {"name": "DD-RSH-CAM supercell at one k-point, with the atoms held where r²SCAN left them after a search in PBEsol, and corrected for its size", "program": "VASP 6.6.1, with our DFT code for the band gap and the permittivities, and pydefect 0.10.1 for the correction", "known_error": "Seven anion vacancies' levels were 0.2 eV from measured ones on average."}, "notes": ["Only the nearest neighbours are listed, so longer bonds may be left out.", "In our tests on nine oxides of Zn, Cd or main-group metals, DD-RSH-CAM's gap was always wider than the measured one, by 0.7 eV on average. So this gap may be too wide, and levels may lie nearer one edge or both than is given.", "The remaining notes are on the crystal's structure and ground state.", "The gap in r²SCAN is typically 20 to 30% too narrow, by our tests."], "caution": "Some of these results are doubtful; see the notes after them.", "structure": {"cell": {"a": 12.715, "b": 12.182, "c": 12.708}, "sites": [["Ca", "8f", 0, 0.2335, 0.0281], ["P", "8d", 0.1792, 0, 0], ["P", "8f", 0, 0.094, 0.2876], ["P", "16g", 0.1736, 0.0619, 0.6622], ["O", "8e", 0.25, 0.3905, 0.25], ["O", "8f", 0, 0.1339, 0.3969], ["O", "8f", 0, 0.1667, 0.1958], ["O", "16g", 0.0979, 0.0096, 0.2697], ["O", "16g", 0.1251, 0.1047, 0.9788], ["O", "16g", 0.1266, 0.1502, 0.601], ["O", "16g", 0.2386, 0.0238, 0.403]], "relaxed_in": "r²SCAN", "starting_structure": "a calculated one from the Materials Project"}, "values": {"host_band_gap_eV": 10.83, "stable_charges": [2, 0], "further_charges_may_be_stable": true, "transition_levels": [{"charges": "+2/0", "above_valence_band_eV": 3.68, "below_conduction_band_eV": 7.15}]}, "ground_state": {"method": "r²SCAN", "program": "our DFT code", "energy_above_hull_meV_per_atom": 0, "magnetic_order": "none"}, "notes_on_the_results": {"notes": ["Charges from +2 to 0 were calculated, in a supercell of 128 atoms whose images lie 12.2 Å apart. There, at one mean-value k-point, away from Γ, VASP relaxed about 14 defect structures with PBEsol, and then, with r²SCAN, the best at each charge that the defect held. A relaxation stops, often at its first step in the second functional, once it is predicted to gain under 4 meV more in the first or 8 meV in the second, and that gain is counted. One that runs out of steps may have up to 50 meV left. The size correction (after Kumagai and Oba) uses a static permittivity of 3.9 to 5.7 by axis. Of the two sites on which it settled, it is on the one that is lowest at a charge of +2, by 0.46 eV in PBEsol. Its other charges were started only there, and on another site its levels may differ. Of the seven sites that O has, only three were calculated.", "VASP then ran DD-RSH-CAM on three of the defect's structures and on the perfect cell, with the atoms held. Those are the states that were stable in r²SCAN or might become so, and the hybrid hasn't tested any other charge. The valence-band top is the perfect cell's highest level, moved by r²SCAN's step from its k-point to the true top, and the gap of 10.8 eV is DD-RSH-CAM's by our DFT code. DD-RSH-CAM's share of exact exchange falls from 100% at short range to 45% at long range, which is the inverse of the crystal's electronic permittivity, and is half way between at 0.4 Å.", "As the Fermi level rises through the gap, the defect's charge goes from +2 to 0. (+2/0) lies 3.68 eV above the valence-band top and 7.15 eV below the conduction-band bottom. It takes more than one electron at once (negative U), and there the charge +1 lies 0.37 eV higher. No negative state was found to be stable in the gap.", "Counting from the valence-band top, the study from r²SCAN's energies, in HSE06's gap of 7.4 eV, has (+2/0) at 1.56 eV. That puts (+2/0) 5.84 eV below HSE06's conduction-band bottom.", "At a charge of +2, one O atom nearby moves 1.6 Å, to lie between two empty sites, and then has 2 P at 1.60 to 1.66 Å, while 2 other O atoms move 0.9 to 1.1 Å towards the site. At a charge of 0, its nearest P (at first 1.45 Å away) moves about 0.2 Å inwards.", "At a charge of +2, DD-RSH-CAM leaves a force of 1.9 eV/Å, net of any in the perfect cell, on an atom, so that state might gain up to some tenths of an eV by relaxing.", "At a charge of +2 at least one starting structure didn't settle, or rearranged the whole cell, and is left out. It didn't settle on every site, so a lower one may have been missed. No run was made at a negative charge, since the search stops where PBEsol shows no level of the defect's own for more electrons, so such a state isn't ruled out.", "At +2 the search also started with the cation that has lost its O bonded to another anion nearby. The sites were compared without such starts, which only the reported one had. Where that left a charge with several likely forms, r²SCAN relaxed each, and chose among them. A lower form that none of the starts leads to isn't ruled out."]}, "run_times": {"this_property": ["Our DFT code, r²SCAN DFPT permittivity and Born charges with their ground state (64 atoms, 16 k-points, further k-points of its own for the field's response): 35 s on 16 vCPUs (AMD EPYC).", "Our DFT code, RPA@r²SCAN dielectric matrix at one q-point with its ground state (64 atoms, 1 k-point, 4,106 empty bands, 100 eV screening cutoff): 3.6 min on 16 vCPUs (AMD EPYC).", "Our DFT code, DD-RSH-CAM single point (64 atoms, 8 k-points): 4.3 min on 32 vCPUs (Intel Xeon).", "Our DFT code, DD-RSH-CAM's screened stand-in single point with band energies (64 atoms, 8 k-points, bands at 1 k-point): 5.5 min on 32 vCPUs (Intel Xeon).", "Our DFT code, r²SCAN single point (64 atoms, 16 k-points): 17 s on 16 vCPUs (Intel Xeon).", "Our DFT code, HSE06 single point with band energies (64 atoms, 8 k-points, bands at 1 k-point): 4.5 min on 32 vCPUs (Intel Xeon).", "Our DFT code, r²SCAN single point with band energies (64 atoms, 32 k-points, bands at 4 k-points): 11 s on 16 vCPUs (AMD EPYC).", "Our DFT code, r²SCAN DFPT Γ-point phonons, permittivity and Born charges with their ground state (64 atoms, 16 k-points, further k-points of its own for the field's response): 9.6 min on 16 vCPUs (Intel Xeon).", "pydefect, finite-size charge corrections, 14 runs: 2 to 6 s each on 4 vCPUs, summing to 38 s.", "Its runs, timed or not, include those on the perfect crystal, and the semilocal search for the defect's structures."]}}